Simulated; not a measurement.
{"formula": "Rb2PtF8", "space_group": "C2/m", "property": "magnetic ground state among collinear orders", "method": {"name": "r²SCAN", "program": "dft", "known_error": "On insulators without a U in our tests, it told rightly whether a magnet has a net moment or is an antiferromagnet in 124 of 135, missed measured ordered moments by 0.4 μB on average, and gave an order to 9 of 22 that really have none. Its competing phases and elements may have used any of our builds. Put on one zero, their energies agreed within 0.13 meV per atom in nine of ten, but about one magnetic run in fifty ended in another state."}, "notes": ["The moments are spins alone, and a site's is that within a sphere whose radius is about 0.4 of its atom's shortest bond.", "A label such as F1 counts that element's sites, in the structure's order.", "The values with spin–orbit coupling rest on a further run, with no atom moved and the spins started along c. All the others leave it out.", "The magnetic orders were compared without spin–orbit coupling, which is strong on Pt, and can change which is lowest."], "caution": "Some of these results are doubtful; see the notes after them.", "values": {"magnetic_order": "antiferromagnetic", "kind_of_order_is_decided_in_this_method": false, "net_moment_μB_per_formula_unit": 0.0, "site_moments_μB": {"Pt": [0.39, -0.39], "F1": [0.11, -0.11], "F2": [0.48, -0.48], "F3": [0.05, -0.05]}, "with_spin_orbit": {"sizes_of_spin_moments_μB": {"Pt": 0.26, "F": {"from": 0.02, "to": 0.48}}}, "without_it_on_the_same_k_points": {"sizes_of_spin_moments_μB": {"Pt": 0.39, "F": {"from": 0.05, "to": 0.48}}}, "list_of_orders": [{"order": "spins opposed in all of the Pt–Pt pairs at 5.07 Å and none at 7.11 Å, with other directions of the spins on F (a net 1.0 μB per formula unit)", "energy_meV_per_magnetic_atom": -3.4}, {"order": "the same order of the metal spins, with other directions of the spins on F (a net 1.0 μB per formula unit)", "energy_meV_per_magnetic_atom": -3.4}, {"order": "the same order of the metal spins, with other directions of the spins on F (a net 0.0 μB per formula unit)", "energy_meV_per_magnetic_atom": -3.1}, {"order": "spins opposed in all of the Pt–Pt pairs at 5.07 Å and none at 7.11 Å", "energy_meV_per_magnetic_atom": -3.0}, {"order": "the ground state's order (spins opposed in all of the Pt–Pt pairs at 5.07 Å and half at 7.11 Å)", "energy_meV_per_magnetic_atom": -3.0}, {"order": "parallel spins on Pt (a net 0.0 μB per formula unit)", "energy_meV_per_magnetic_atom": 0}]}, "structure": {"cell": {"a": 11.564, "b": 8.287, "c": 5.065, "beta": 113.6}, "sites": [["Rb", "4i", 0.3288, 0, 0.7021], ["Pt", "2a", 0, 0, 0], ["F", "4i", 0.0964, 0, 0.7776], ["F", "4i", 0.4334, 0, 0.3029], ["F", "8j", 0.111, 0.1595, 0.2426]], "relaxed_in": "r²SCAN", "starting_structure": "a calculated one from the Alexandria database"}, "ground_state": {"method": "r²SCAN", "program": "dft", "energy_above_hull_meV_per_atom": 41}, "notes_on_the_results": {"notes": ["A second start reached a lower form with another magnetic state, so the kind of order isn't decided.", "By their coarse meshes of k-points, the list's energies can be several meV off.", "Started from a learned potential's guess instead, DFT relaxes the crystal into another form, with space group C2/m and 17.62 Å³ per atom, which is 17 meV per atom lower, and which the energy above the hull doesn't count. That form has no moments.", "The magnetic order is undecided, since the lowest states are too close to rank with confidence. One of them has a net moment of 1.0 μB per formula unit, and the values are for another. Spins are opposed in all of the Pt–Pt pairs at 5.07 Å and in half at 7.11 Å. The spins form alternating (1 1 −1) layers, 4.3 Å apart.", "No state is clearly lower than this one, of those found from 27 collinear starts. The list's distances and energies, per Pt, are from rougher runs with fewer k-points, on one structure close to the final one. With the full k-points, and relaxed only where that promised a gain, this state lies 2.9 meV per Pt below the state whose large Pt spins are parallel. Relaxing this order promised next to no gain, so its structure is the one to which the parallel start relaxed. In the list, each spin on F was started as it lies to its nearest metal spin in this state, unless it has other directions. With the full k-points, but no atom moved, the lowest start with other directions of those spins lies 0.5 meV per Pt below this state. The list leaves out further states, from −3.0 up.", "Without a U, the gap in r²SCAN of a compound with moments on an open d shell can be several times too narrow.", "By the formula's charges, its Pt has four 5d electrons, and in an octahedron spin–orbit coupling usually leaves such an ion with no moment (J = 0). So the real crystal may well have no moments on Pt, and no order of them. In our tests K₂OsBr₆ and Ba₂YIrO₆ kept their moments even with the coupling, though both are really non-magnetic (Warzanowski et al., doi:10.1103/PhysRevB.108.125120, 2023; and Hammerath et al., arXiv:1707.06027, 2017)."]}}